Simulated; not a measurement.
{"fragment": "SiH2Cl", "formula": "SiH2Cl", "covered_by": "Cl*, 14 in the cell, or 9.1 a nm²", "face": "NbSi₂(10-12)", "about": "Part of a network of reactions for the thermal atomic layer deposition of NbSi2 on itself. The slab was cut from the crystal at rev-vdW-DF2's lattice (a = 4.810, c = 6.607 Å), and is 7.6 Å thick, with its lowest 52% of atoms held and Si outermost. In rev-vdW-DF2 it had the lowest surface energy, by only 1 to 3%, of 24 endings of 6 low-index faces that aren't polar, each in its smallest cell, at chemical potentials midway between those of the film's equilibria with its two neighbouring solids. In rev-vdW-DF2's tests of this slab with Cl, CO and an adatom, a finer k-mesh than the energies' moved an energy of adsorption by up to 0.006 eV (0.5%), a wider cell (where the site was the same) by 0.01 eV (1.0%), and more held layers by 0.03 eV (2.5%), where the percentages are of those energies' mean size.", "method": "Plane-wave PAW DFT in our DFT code. rev-vdW-DF2 made the structures and vibrations, from starts that learned potentials proposed, and r²SCAN+rVV10, optB88-vdW and RPBE are single points on those structures. optB88-vdW is close kin to rev-vdW-DF2, so their agreement shows little. RPBE has no dispersion, so it binds large fragments too weakly, to the slab and to each other. A star marks what is adsorbed. Energies are electronic, with no zero-point energy unless they say so. PET-MAD ran with D3 dispersion. The slab is Nb27Si60, with its lowest 45 atoms held, in a cell of 1.53 nm² by 25 Å, with a dipole correction. Its k-mesh is 2×2 shifted for structures and 3×3 shifted for energies, which are extrapolated from a Gaussian smearing of 0.2 eV. Each energy had a search for lower electronic states. rev-vdW-DF2's also tested for a magnet, and the other methods have spin only where it found one. In a bond or a structure the slab's atoms are marked (s) and the layer's (l), and z is from the slab's highest atom under the layer alone. Atoms count as bonded within 1.22 times the sum of their covalent radii plus 0.1 Å, and hollows of different stacking aren't told apart. Wavenumbers are with the slab held still, so by the reduced mass the stretch of a bond to one of its atoms is too low, by up to about half where that atom is much the lighter. The layer is held still too, so the stretch of a heavy atom's bond to one of its light atoms can be several times too low. The layer's copies are spectators, and whatever the equation names is added to them. Every structure has that same count, which stay whole on the slab but are arranged anew, and its energy is taken against the layer alone, as its own search arranged it, which needn't be the lowest way. What is added can squeeze the spectators into the rest of a small cell, which can cost more than on a wide face at this coverage. Only a metal atom that is added, bare or in a complex, may bond to spectators, and not if one of its ligands is their like. Any other bond to one counts as another species, and so as another step. Whether such a layer would form, or last at a process's temperature, isn't tested here.", "the_layer_alone_in_rev-vdW-DF2": {"copies_by_their_bonds": {"Cl to 1 Nb and 1 Si": 9, "Cl to 1 Si": 4, "Cl to 2 Nb": 1}, "it_rebuilds_the_face": "It moves atoms of the slab by up to about 1.6 Å."}, "known_errors": ["Against 9 binding energies of H, O and small molecules on Ru, Rh and Ir, derived from measurements, the mean absolute error was 0.33 eV (29% of the mean size) in rev-vdW-DF2, 0.49 (43%) in r²SCAN+rVV10, 0.33 (29%) in optB88-vdW and 0.29 (25%) in RPBE. In rev-vdW-DF2, all of them were too strong. RPBE's error is mostly that of NH₃ and two alkanes, which it binds too weakly or not at all. In rev-vdW-DF2, 7 differences between them of over 0.2 eV (0.61 on average) were 25% off, and 100% had the right sign. So rev-vdW-DF2 missed our pass mark (0.2 eV and 25%, with differences under 50% off and 85% right in sign). Trends between faces are barely tested. No measured case had a halogen, a precursor or a large ligand, or was on Mo or a compound.", "That check is of clean faces. Among spectators only two values were checked, water's binding among O on Ru and CO's barrier to burning among O on Rh (with 0.44 of a layer, against the measured 0.5), and the mean absolute error was 0.18 eV (20% of the mean size) in rev-vdW-DF2, 0.33 (37%) in r²SCAN+rVV10, 0.18 (21%) in optB88-vdW and 0.27 (30%) in RPBE. These are too few for a pass.", "A lower arrangement may exist. A fragment that is no step's reactant has seldom had such a start.", "Of 161 random states and tops on covered faces, a search twice as long from another seed found one lower by over 0.1 eV for 29 (18%), by 1.12 eV at most, and only a higher one for 25. It found one for 1 of the 2 that had none.", "In 14 random cases with no spin in the narrower cells, VASP's r²SCAN+rVV10 gave the saddles' heights over their two ends within 0.008 eV of this program's on average (1.0% of their mean size), and 0.04 eV at worst."], "search": "The learned potential PET-MAD relaxed 118 starts, and then 64 changes to the lowest. Some were set aside, as it bonded to a spectator (25 starts); a spectator rose out of contact with the slab (12 starts); it broke up (4 starts). Another learned potential relaxed the lowest again. DFT relaxed 5 of the proposed structures.", "reaction": "SiH4(g) + HCl(g) → SiH2Cl* + 1.5 H2(g)", "its_energy_eV": {"covered": {"r²SCAN+rVV10": -0.76, "optB88-vdW": -0.8, "RPBE": 0.32, "signs": "differ, but only by RPBE's"}, "clean": {"rev-vdW-DF2": -1.79, "r²SCAN+rVV10": -1.85, "optB88-vdW": -1.6, "RPBE": -1.02}}, "rise_from_the_clean_face_eV": {"r²SCAN+rVV10": 1.09, "optB88-vdW": 0.8, "RPBE": 1.35, "signs": "agree"}, "in_rev-vdW-DF2": {"bonded": "Si to 1 Si", "bonded_on_the_clean_face": "Si to 2 Nb and 2 Si; H to 1 Nb (×2)", "bonds_to_the_slab_Å": {"Si1–Si(s)": [2.41]}, "own_bonds_Å": {"Si1–H2": 1.49, "Si1–H3": 1.49, "Si1–Cl4": 2.1}, "bader_charge_e": 0.04, "bader_charges_e": {"Si1": 2.02, "H2": -0.62, "H3": -0.62, "Cl4": -0.74}, "work_function_eV": {"the_layer_alone": 5.21, "with_it": 5.29}, "wavenumbers_cm-1": "70 85 117 160 272 472 475 701 765 889 2162 2191", "to_the_nearest_spectators_Å": ["Si1–Cl(l) 3.12", "Si1–Cl(l) 3.20", "Cl4–Cl(l) 3.31"], "structure_Å": "Si1 0.00 0.00 1.89; H2 -0.93 1.00 2.47; H3 -0.04 -1.29 2.63; Cl4 1.91 0.80 2.25; Si(s) -0.28 -0.19 -0.49; Cl(l) -2.91 -1.09 1.62; Cl(l) 1.99 -2.10 0.51; Cl(l) 2.39 3.08 -0.10"}, "notes_on_the_results": {"doubts": ["SiH2Cl*, with the layer, moves an atom of the slab by about 1.73 Å, so it doesn't simply lie on the face as that was cut.", "In rev-vdW-DF2 3 of 5 starts of SiH2Cl* didn't stay as they were. The lowest of those moved an atom of the surface by 2.2 Å, 0.04 eV above the given state."]}, "run_times": ["a search for a fragment's layers with the learned potential PET-MAD (107 atoms): 3,596 s on 16 vCPUs (AMD EPYC).", "anneals by molecular dynamics, and relaxations with a learned potential, and not DFT (101 atoms): 86 s on one shared H100.", "relaxations with a learned potential, and not DFT, 2 runs (101 to 105 atoms): 1 s each on one shared H100.", "rev-vdW-DF2 relaxation of a slab in our DFT code, 10 runs (101 to 105 atoms): 80 to 338 s each on 16 vCPUs (AMD EPYC, Intel Xeon).", "rev-vdW-DF2 single point on a slab in our DFT code, with a search for lower electronic states, 4 runs (101 to 105 atoms): 35 to 250 s each on 16 vCPUs (AMD EPYC, Intel Xeon).", "a search for a fragment's poses with the learned potential PET-MAD (91 atoms): 195 s on 16 vCPUs (AMD EPYC).", "a search for a fragment's poses among spectators with the learned potential PET-MAD (105 atoms): 632 s on 16 vCPUs (AMD EPYC).", "r²SCAN+rVV10 single point on a slab in our DFT code, with a search for lower electronic states, 2 runs (101 to 105 atoms): 169 to 215 s each on 16 vCPUs (AMD EPYC, Intel Xeon).", "optB88-vdW single point on a slab in our DFT code, with a search for lower electronic states, 2 runs (101 to 105 atoms): 52 to 57 s each on 16 vCPUs (AMD EPYC).", "RPBE single point on a slab in our DFT code, with a search for lower electronic states, 2 runs (101 to 105 atoms): 27 to 59 s each on 16 vCPUs (AMD EPYC, Intel Xeon).", "rev-vdW-DF2 force constants of an adsorbate by finite differences in our DFT code (105 atoms): 834 s on 16 vCPUs (Intel Xeon)."]}